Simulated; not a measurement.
{"formula": "MgZrRhAl", "space_group": "F-43m", "property": "infrared spectrum", "method": {"name": "r²SCAN, from the harmonic vibrations at Γ and the Born charges", "program": "dft", "known_error": "In our tests of r²SCAN on 200 measured infrared and Raman lines of 41 crystals, half of the frequencies were within 1.6% and nine in ten within 7%, soft ones worst, but no intensity was compared with a measurement."}, "notes": ["By symmetry, the optical modes are 3T2, seen in both Raman and infrared spectra.", "The lines are at their harmonic, transverse frequencies. Stability away from Γ wasn't calculated. Intensities are areas, averaged over directions and for a mole of the formula as it's written. A relative one has the largest as 100. Only the main shares of the kinetic energy are given.", "The remaining notes are on the crystal's structure and ground state.", "In an intermetallic compound, boride, carbide or silicide of a transition metal, the gap in r²SCAN can be too wide as well as too narrow."], "structure": {"cell": {"a": 6.43}, "sites": [["Mg", "4a", 0, 0, 0], ["Zr", "4c", 0.25, 0.25, 0.25], ["Rh", "4b", 0.5, 0.5, 0.5], ["Al", "4d", 0.75, 0.75, 0.75]], "relaxed_in": "r²SCAN", "starting_structure": "a calculated one from the Open Quantum Materials Database"}, "values": {"infrared_active_lines": 3, "strongest_line_cm-1": 160, "its_intensity_km_per_mol": 1825, "total_intensity_km_per_mol": 1963, "highest_polar_longitudinal_frequency_cm-1": 339, "lines": [{"frequency_cm-1": 160, "symmetry": "T2", "relative_intensity": 100, "raman_active": true, "kinetic_energy": "Rh 56%, Zr 18%, Mg 17%"}, {"frequency_cm-1": 247, "symmetry": "T2", "relative_intensity": 4, "raman_active": true, "kinetic_energy": "Al 58%, Zr 37%"}, {"frequency_cm-1": 337, "symmetry": "T2", "relative_intensity": 4, "raman_active": true, "kinetic_energy": "Mg 68%, Al 23%"}]}, "ground_state": {"method": "r²SCAN", "program": "dft", "energy_above_hull_meV_per_atom": 53, "magnetic_order": "none"}, "notes_on_the_results": {"notes": ["The Born charges, as means over directions and each element's atoms, are 2.39 for Mg, 1.92 for Zr, −5.74 for Rh and 1.43 for Al. A flat surface's strongest phonon polariton, at which the permittivity is −1, lies at 214 cm⁻¹."]}, "run_times": {"this_property": ["r²SCAN DFPT Γ-point phonons, permittivity and Born charges with their ground state (4 atoms, 7×7×7 k-mesh, further k-points of its own for the field's response): 13 s on 4 vCPUs (Intel Xeon)."]}}